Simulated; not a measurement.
{"formula": "Sr11Au4In9", "space_group": "Cmmm", "property": "relaxed structure and formation energy", "method": {"name": "r²SCAN", "program": "dft", "known_error": "On alloys and other crystals with few anions or none in our tests, it missed measured formation enthalpies by 0.05 eV per atom and volumes by 1.5% on average. Its competing phases and elements may have used any of our builds. Put on one zero, their energies agreed within 0.13 meV per atom in nine of ten, but about one magnetic run in fifty ended in another state."}, "notes": ["A learned potential took the relaxation's first steps, and DFT finished it. No distortion of lower symmetry was looked for, except any that an order of spins or orbitals brings, so the crystal may be unstable against one.", "The values with spin–orbit coupling rest on a further run, with no atom moved. All the others leave it out.", "The hull is built from a list of measured and predicted phases of these elements, in the same method. Most of those were relaxed by a learned potential and then loosely by DFT, which in a few left the potential's cell as it was.", "In our tests the cohesive energies of 22 transition metals missed by 0.4 eV per atom on average, and a compound carries its elements' errors in proportion.", "The states at the Fermi level are averaged over about 0.1 eV.", "A label such as Sr1 counts that element's sites, in the structure's order.", "The formation energy is relative to fcc Sr (ferromagnetic in r²SCAN, unlike the real metal; the moments lower that metal by about 8 meV per Sr atom), fcc Au and tetragonal In.", "Our list of phases has no other structure of this formula, so none was compared."], "structure": {"cell": {"a": 15.728, "b": 23.675, "c": 3.944}, "sites": [["Sr", "2a", 0, 0, 0], ["Sr", "4g", 0.3094, 0, 0], ["Sr", "4i", 0, 0.1625, 0], ["Sr", "4i", 0, 0.3753, 0], ["Sr", "8p", 0.2366, 0.1741, 0], ["Au", "8q", 0.1566, 0.3967, 0.5], ["In", "2c", 0.5, 0, 0.5], ["In", "8q", 0.0978, 0.2692, 0.5], ["In", "8q", 0.151, 0.0677, 0.5]], "relaxed_in": "r²SCAN", "before_relaxation": {"source": "a calculated one from the Alexandria database", "space_group": "Cmmm", "cell": {"a": 15.715, "b": 23.646, "c": 4.034}, "sites": [["Sr", "2a", 0, 0, 0], ["Sr", "4g", 0.3055, 0, 0], ["Sr", "4i", 0, 0.1632, 0], ["Sr", "4i", 0, 0.372, 0], ["Sr", "8p", 0.2387, 0.1731, 0], ["Au", "8q", 0.1536, 0.3986, 0.5], ["In", "2c", 0.5, 0, 0.5], ["In", "8q", 0.0995, 0.2663, 0.5], ["In", "8q", 0.1478, 0.069, 0.5]]}}, "values": {"formation_energy_eV_per_atom": -0.632, "energy_above_hull_meV_per_atom": 33, "cohesive_energy_eV_per_atom": 2.92, "band_gap_eV": 0.0, "states_at_fermi_level_per_eV_per_atom": 0.4, "unenhanced_sommerfeld_coefficient_mJ_per_K2_per_mol_of_atoms": 0.94, "density_g_per_cm3": 6.3, "volume_Å3_per_atom": 30.59, "magnetic_order": "none", "formation_energy_with_spin_orbit_eV_per_atom": -0.636, "band_gap_with_spin_orbit_eV": 0.0, "states_at_fermi_level_with_spin_orbit_per_eV_per_atom": 0.4, "dimensions_of_bonding": 3, "is_polar": false, "nearest_neighbours_Å": {"In–In": 3.08, "Sr–Au": 3.08, "Au–In": 3.14, "Sr–In": 3.47}, "neighbours": {"Sr1": "8 In at 3.48 Å and 4 Sr (2 at 3.85 and 2 at 3.94 Å) [cuboctahedron]", "Sr2 and Sr4": "4 Au at 3.19 to 3.20 Å and 6 In at 3.54 to 3.59 Å", "Sr3": "8 In (4 at 3.56 and 4 at 3.82 Å) and 5 Sr (2 at 3.73, 1 at 3.85 and 2 at 3.94 Å)", "Sr5": "2 Au at 3.08 Å (79° apart), 6 In (2 at 3.47, 2 at 3.53 and 2 at 3.70 Å) and 4 Sr (1 at 3.62, 1 at 3.73 and 2 at 3.94 Å)", "Au": "6 Sr (2 at 3.08, 2 at 3.19 and 2 at 3.20 Å) and 3 In (1 at 3.14, 1 at 3.16 and 1 at 3.47 Å)", "In1": "4 Au at 3.47 Å and 8 Sr (4 at 3.55 and 4 at 3.59 Å)", "In2 and In3": "1 In at 3.08 to 3.21 Å, 1 Au at 3.14 to 3.16 Å and 8 Sr at 3.47 to 3.82 Å"}, "shortest_distances_of_other_pairs_Å": {"Au–Au": 3.94}, "lowest_mixture_of_other_formulas": [{"formula": "SrIn", "space_group": "Fdd2", "share_of_atoms": 0.417, "formation_energy_eV_per_atom": -0.564, "structure_is_from": "the Materials Project"}, {"formula": "SrAu", "space_group": "P2_1/m", "share_of_atoms": 0.333, "formation_energy_eV_per_atom": -0.822, "structure_is_from": "the Materials Project"}, {"formula": "SrIn2", "space_group": "P6_3/mmc", "share_of_atoms": 0.25, "formation_energy_eV_per_atom": -0.621, "structure_is_from": "the Materials Project"}], "energy_above_that_mixture_meV_per_atom": 33}, "notes_on_the_results": {"notes": ["The relaxed crystal is itself among the listed phases, one from Alexandria.", "No moments survive from a start with parallel spins."]}, "run_times": {"relaxation_and_ground_state": ["The learned potential PET-MAD, first guess at the structure, which DFT may not use (24 atoms): 17 s on 4 vCPUs (AMD EPYC).", "r²SCAN single point (24 atoms, 18 k-points, spin-polarised): 57 s on 4 vCPUs (Intel Xeon).", "r²SCAN single point, 3 runs (24 atoms): from 6 s (56 k-points, light settings) to 15 s (168 k-points) on 16 vCPUs (AMD EPYC), summing to 33 s.", "r²SCAN relaxation (24 atoms, 56 k-points, 5 steps): 46 s on 16 vCPUs (Intel Xeon).", "r²SCAN single point with band energies (24 atoms, 64 k-points, bands at 75 k-points): 80 s on 16 vCPUs (Intel Xeon).", "r²SCAN single point with density of states (24 atoms, 28 k-points, 224-point k-mesh for the density of states): 19 s on 16 vCPUs (AMD EPYC).", "r²SCAN+SOC single point with density of states (24 atoms, 28 k-points, 224-point k-mesh for the density of states): 56 s on 16 vCPUs (AMD EPYC).", "Together these used 67 vCPU-minutes."]}}